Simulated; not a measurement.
{"formula": "SrNiPdGe2", "space_group": "I-4m2", "property": "plasma frequency and Fermi velocity", "method": {"name": "r²SCAN", "program": "The DFT code and BoltzTraP2 26.3.1", "known_error": "In our tests on 28 metals, its plasma frequencies missed the measured ones by 13% in the median and were mostly too high, most of all in the magnets Fe and FeSn, at 1.7 and 2.6 times the measured."}, "notes": ["BoltzTraP2 interpolated the bands from 180 irreducible k-points. The sums over the Fermi surface are at 300 K, without spin–orbit coupling. The plasma frequency is Drude's, unscreened. All electrons are taken to have one mean free path λ, which isn't calculated. Correlations that make electrons heavier are left out."], "values": {"plasma_frequency_eV": 5.09, "rms_fermi_velocity_1e5_m_per_s": 5.64, "resistivity_times_mean_free_path_1e-16_ohm_m2": 11.1, "lowest_plasma_frequency_eV": 4.96, "highest_plasma_frequency_eV": 5.15, "resistivity_times_mean_free_path_along_best_axis_1e-16_ohm_m2": 10.2, "resistivity_times_mean_free_path_along_worst_axis_1e-16_ohm_m2": 13.6}, "structure": {"cell": {"a": 4.283, "c": 10.289}, "sites": [["Sr", "2a", 0, 0, 0], ["Ni", "2c", 0, 0.5, 0.25], ["Pd", "2d", 0, 0.5, 0.75], ["Ge", "4e", 0, 0, 0.3662]], "relaxed_in": "r²SCAN", "starting_structure": "a calculated one from the Alexandria database"}, "ground_state": {"method": "r²SCAN", "program": "dft", "energy_above_hull_meV_per_atom": 33, "magnetic_order": "none"}, "notes_on_the_results": {"notes": ["The plasma frequency is 5.15 eV in the ab plane and 4.96 along c, with a root mean square of 5.09. On their own k-mesh, these sums have 0.59 states per eV and atom at the Fermi level.", "The resistivity times λ is 10.2 × 10⁻¹⁶ Ω m² in the ab plane and 13.6 along c, with a harmonic mean of 11.1."]}, "run_times": {"this_property": ["r²SCAN single point with band energies, 3 runs (5 atoms, 512 k-points): from 14 s (bands at 89 k-points) to 26 s (bands at 320 k-points) on 4 vCPUs (AMD EPYC), summing to 61 s.", "BoltzTraP2, band interpolation and Boltzmann transport, 2 runs (5 atoms, 4 bands): 7 s (89 irreducible k-points) and 7 s (180 irreducible k-points) on 4 vCPUs (AMD EPYC).", "Together these used 5.0 vCPU-minutes."]}}